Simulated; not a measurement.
{"conductor": "Ta (bcc)", "boundary": "Σ9 (110)/(-7-78)[1-10] asymmetric tilt boundary", "disorientation_deg": 38.9, "series": ["The resistance of grain boundaries in Ta (bcc): the misorientation of the (114) twin, on other planes through [1-10]", "The resistance of the Σ9 (110)/(-7-78)[1-10] asymmetric tilt boundary in cubic conductors"], "method": "Landauer transmission at zero bias between two semi-infinite perfect crystals, from plane-wave PAW DFT in our DFT code, in r²SCAN, PBEsol, LAK (the meta-GGA of Lebeda, Aschebrock and Kümmel) and PBEsol+SOC (with spin–orbit coupling), all on one structure. The junction's potential comes from a slab of 380 atoms, with about 15 Å or more of each crystal, k-points that span 38 Å or more, a Gaussian smearing of 0.1 eV and no search for lower electronic states. Each crystal's potential comes from a bulk run of its own. The plane waves fade out smoothly around 330 eV in r²SCAN, 300 eV in PBEsol, 570 eV in LAK and 300 eV in PBEsol+SOC. The conductance per area, G, is averaged over the electrons' energies at 300 K, with the atoms at rest, and is summed over 157 inequivalent k-points in r²SCAN, which the program refined. With G₁ and G₂ the perfect crystals' ballistic conductances, the specific resistance is 1/G − (1/G₁ + 1/G₂)/2, a formula that takes the arriving electrons' directions to be randomised. 1 fΩ m² is 10⁻¹⁵ Ω m². In r²SCAN, PBEsol, LAK and PBEsol+SOC we left out the program's second self-consistent run, at 300 K and on refined k-points.", "structure_found_by": "The clean boundary is flat, ordered and at 0 K. 5,908 trials on interatomic potentials, ranked by the learned potential PET-MAD, proposed its forms. r²SCAN relaxed the best in a periodic bicrystal, whose boundaries are about 15 Å apart, and this is the lowest that ended soundly, or the simplest that ties with it. It was then set between two perfect crystals at r²SCAN's lattice, which were held at the offset of that bicrystal's grains, and r²SCAN relaxed the 20 Å between them again, in a slab with about 7 Å or more of each.", "tests": "On 15 ordered grain boundaries in 11 conductors, 25 Å of each crystal in the slab changed the resistance by at most 0.5%. Relaxing a region about 10 Å thicker around each of those boundaries changed its resistance by at most 2%. As a second code, SIESTA with TBtrans repeated 200 of our smaller ordered boundaries in PBEsol, on the same structures and by the same formula. Of those, 95 had a guest, and 183 were drawn at random. It gave no result on 2 more. Our DFT code's whole resistance differed from SIESTA's by a median 1.3%, and by at most 20%.", "lab_check": "This method missed its lab check. As a share of what measured polycrystals show for each boundary crossed, which is itself uncertain by up to twofold, the median resistance of clean coincidence boundaries was about 90% in Al, 20% in Cu and 20% in Ni. Against less certain measurements it was about 50% in Au and 80% in Mo. Aluminium's coherent twin resisted 9 times as much as in its one measurement, in each of two programs. Earlier studies by this method missed too, as real boundaries in bulk metals resisted more than the calculated ones.", "doubts": ["Some of these results are doubtful; see the notes after them."], "results": {"r²SCAN": {"specific_resistance_fOhm_m2": 1.15, "conductance_per_fOhm_m2": 0.5757, "perfect_crystal's_ballistic_conductance_per_fOhm_m2": 1.71, "percent_of_channels_reflected": 66.4, "percent_that_must_reflect_for_want_of_a_channel_at_the_same_wavevector_of_this_cell": 4.0, "program's_estimate_of_the_k_sum's_error_in_the_conductance_percent": 0.3}, "PBEsol": {"specific_resistance_fOhm_m2": 1.07, "conductance_per_fOhm_m2": 0.6113, "perfect_crystal's_ballistic_conductance_per_fOhm_m2": {"lower grain": 1.76, "upper grain": 1.76}, "percent_of_channels_reflected": {"lower grain": 65.2, "upper grain": 65.4}, "percent_that_must_reflect_for_want_of_a_channel_at_the_same_wavevector_of_this_cell": {"lower grain": 4.0, "upper grain": 4.0}, "program's_estimate_of_the_k_sum's_error_in_the_conductance_percent": 0.3}, "LAK": {"specific_resistance_fOhm_m2": 1.29, "conductance_per_fOhm_m2": 0.5257, "perfect_crystal's_ballistic_conductance_per_fOhm_m2": {"lower grain": 1.63, "upper grain": 1.63}, "percent_of_channels_reflected": {"lower grain": 67.7, "upper grain": 67.8}, "percent_that_must_reflect_for_want_of_a_channel_at_the_same_wavevector_of_this_cell": {"lower grain": 4.0, "upper grain": 4.0}, "program's_estimate_of_the_k_sum's_error_in_the_conductance_percent": 0.3}, "PBEsol+SOC": {"specific_resistance_fOhm_m2": 1.08, "conductance_per_fOhm_m2": 0.6057, "perfect_crystal's_ballistic_conductance_per_fOhm_m2": {"lower grain": 1.75, "upper grain": 1.75}, "percent_of_channels_reflected": {"lower grain": 65.4, "upper grain": 65.5}, "percent_that_must_reflect_for_want_of_a_channel_at_the_same_wavevector_of_this_cell": {"lower grain": 4.0, "upper grain": 4.0}, "program's_estimate_of_the_k_sum's_error_in_the_conductance_percent": 0.4}}, "range_across_methods_as_percent_of_their_mean": 19.3, "resistivity_that_one_such_boundary_across_a_line_every_10_nm_would_add_uOhm_cm": {"r²SCAN": 11.5, "PBEsol": 10.7, "LAK": 12.9, "PBEsol+SOC": 10.8}, "copper_calculated_likewise": {"boundary": "Σ5 (210)[001] symmetric tilt boundary", "specific_resistance_fOhm_m2": {"r²SCAN": 0.142, "PBEsol": 0.14, "LAK": 0.146}, "this_boundary's_over_that": {"r²SCAN": 8.1, "PBEsol": 7.6, "LAK": 8.8}}, "the_boundary": {"about": "In r²SCAN, for the clean boundary in the periodic bicrystal. A bond joins atoms within 3.99 Å. An atom is disturbed if its neighbours lie, as a root mean square, over a tenth of the shortest bond from their places in either grain. The grains are distorted even in their middles, so the bicrystal's two boundaries interact. ", "lattice_constants_A": [3.305, 3.305, 3.305], "energy_J_m2": 1.39, "excess_volume_A3_per_A2": 0.18, "repeat's_area_A2": 139.0, "the_boundary's_plane_is": "no mirror or glide plane", "disturbed_atoms_per_nm2": 37.4, "net_bonds_missing_per_nm2": 4.3, "shortest_distances_A": {"bicrystal": {"Ta–Ta": 2.58}, "bulk": {"Ta–Ta": 2.86}}}, "its_electrons": {"method": "r²SCAN", "percent_reflected_at_0.15_eV_below_the_Fermi_level_at_it_and_0.15_eV_above": [67, 66, 67]}, "structure": {"repeat_in_the_plane_A": [[9.3474, 0.0, 0.0], [2.3369, 14.8717, 0.0]], "lower_crystal": {"fills_the_heights_below_A": 5.189, "vectors_A": [[-2.3369, -1.6524, 0.0], [2.3369, -1.6524, 0.0], [0.0, 1.6524, 2.3369]], "atoms_A": [["Ta", 5.842, 9.914, 6.357]]}, "atoms_between_A": [["Ta", 5.842, 9.918, 6.382], ["Ta", 8.18, 8.268, 6.372], ["Ta", 1.16, 6.615, 6.366], ["Ta", 3.506, 4.965, 6.358], ["Ta", 5.857, 3.305, 6.351], ["Ta", 8.181, 1.655, 6.37], ["Ta", 1.168, -0.007, 6.355], ["Ta", 5.845, 13.206, 6.354], ["Ta", 8.177, 11.559, 6.353], ["Ta", 10.515, 9.91, 6.374], ["Ta", 3.505, 8.263, 6.363], ["Ta", 5.854, 6.618, 6.351], ["Ta", 8.18, 4.959, 6.38], ["Ta", 1.155, 3.305, 6.354], ["Ta", 3.505, 1.663, 6.317], ["Ta", 5.843, -0.003, 6.356], ["Ta", 10.514, 13.211, 6.36], ["Ta", 3.506, 11.559, 6.345], ["Ta", 5.859, 4.945, 8.661], ["Ta", 3.503, 6.625, 8.67], ["Ta", 3.505, 0.021, 8.654], ["Ta", 3.506, 3.301, 8.656], ["Ta", 1.176, 1.662, 8.659], ["Ta", 1.158, 4.948, 8.682], ["Ta", 3.475, 13.17, 8.676], ["Ta", 5.835, 1.663, 8.665], ["Ta", 8.176, 0.024, 8.688], ["Ta", 10.514, 11.544, 8.692], ["Ta", 8.182, 6.602, 8.711], ["Ta", 5.851, 8.281, 8.7], ["Ta", 3.508, 9.946, 8.731], ["Ta", 10.504, 8.267, 8.731], ["Ta", 5.841, 11.563, 8.724], ["Ta", 8.204, 13.171, 8.681], ["Ta", 8.175, 9.948, 8.748], ["Ta", 8.187, 3.259, 8.771], ["Ta", 1.254, 0.023, 10.865], ["Ta", 5.746, 0.032, 10.873], ["Ta", 3.522, 4.98, 10.915], ["Ta", 10.504, 13.203, 10.913], ["Ta", 5.842, 13.255, 10.958], ["Ta", 5.877, 6.56, 10.978], ["Ta", 3.497, 1.677, 10.995], ["Ta", 3.489, 8.273, 10.998], ["Ta", 5.839, 9.908, 11.013], ["Ta", 5.879, 3.308, 11.029], ["Ta", 1.121, 3.311, 11.027], ["Ta", 8.21, 8.283, 11.028], ["Ta", 1.144, 6.542, 11.039], ["Ta", 8.167, 4.927, 11.036], ["Ta", 10.527, 9.911, 11.039], ["Ta", 3.521, 11.604, 11.261], ["Ta", 8.155, 11.59, 11.317], ["Ta", 8.175, 1.339, 11.502], ["Ta", 3.434, 3.444, 13.102], ["Ta", 5.811, 8.27, 13.15], ["Ta", 2.639, 13.891, 13.215], ["Ta", 3.597, 6.577, 13.209], ["Ta", 9.006, 13.895, 13.217], ["Ta", 5.861, 11.572, 13.234], ["Ta", 8.154, 6.598, 13.266], ["Ta", 10.493, 11.455, 13.311], ["Ta", 1.222, 1.711, 13.312], ["Ta", 5.759, 1.735, 13.317], ["Ta", 1.278, 8.17, 13.315], ["Ta", 8.195, 3.441, 13.415], ["Ta", 5.821, 14.471, 13.461], ["Ta", 3.52, 9.675, 13.596], ["Ta", 5.84, 4.94, 13.625], ["Ta", 8.198, 9.54, 13.776], ["Ta", 1.196, 5.138, 13.991], ["Ta", 8.17, 0.985, 14.661], ["Ta", 3.643, 12.034, 14.971], ["Ta", 8.056, 12.001, 14.985], ["Ta", 3.493, 1.78, 15.143], ["Ta", 3.625, 4.611, 15.571], ["Ta", 6.404, 7.439, 15.568], ["Ta", 9.412, 7.457, 15.641], ["Ta", 8.089, 5.043, 15.682], ["Ta", 8.057, 14.829, 15.698], ["Ta", 3.606, 14.833, 15.707], ["Ta", 10.564, 10.217, 15.772], ["Ta", 3.101, 7.309, 15.778], ["Ta", 5.827, 10.412, 15.812], ["Ta", 10.509, 13.243, 15.972], ["Ta", 0.7, 2.804, 16.102], ["Ta", 6.319, 2.77, 16.113], ["Ta", 5.842, 13.371, 16.541], ["Ta", 8.109, 9.461, 17.001], ["Ta", 3.569, 9.574, 17.067], ["Ta", 1.224, 5.372, 17.183], ["Ta", 5.752, 5.337, 17.285], ["Ta", 8.183, 1.09, 17.513], ["Ta", 3.496, 1.252, 17.665], ["Ta", 3.502, 12.186, 17.721], ["Ta", 8.182, 12.17, 17.725], ["Ta", 10.592, 8.18, 18.026], ["Ta", 5.74, 8.184, 18.09], ["Ta", 8.179, 3.914, 18.247], ["Ta", 3.472, 3.99, 18.279], ["Ta", 8.148, 6.765, 18.422], ["Ta", 8.173, 14.835, 18.511], ["Ta", 3.507, 14.831, 18.523], ["Ta", 10.495, 10.858, 18.715], ["Ta", 5.861, 10.881, 18.767], ["Ta", 3.482, 6.727, 18.951], ["Ta", 1.156, 2.74, 19.202], ["Ta", 5.841, 2.734, 19.221], ["Ta", 10.512, 13.571, 19.469], ["Ta", 5.844, 13.59, 19.524], ["Ta", 8.188, 9.531, 19.809], ["Ta", 3.493, 9.559, 19.858], ["Ta", 1.128, 5.527, 20.005], ["Ta", 5.857, 5.507, 20.044], ["Ta", 8.176, 1.472, 20.324], ["Ta", 3.499, 1.49, 20.367], ["Ta", 8.174, 12.285, 20.556], ["Ta", 3.506, 12.303, 20.573], ["Ta", 10.521, 8.261, 20.848], ["Ta", 5.829, 8.265, 20.856], ["Ta", 8.175, 4.201, 21.058], ["Ta", 3.492, 4.239, 21.068], ["Ta", 1.16, 0.164, 21.343], ["Ta", 5.844, 0.173, 21.336], ["Ta", 10.508, 11.022, 21.58], ["Ta", 5.842, 11.012, 21.6], ["Ta", 8.176, 6.966, 21.772], ["Ta", 3.494, 6.963, 21.841], ["Ta", 1.158, 2.938, 22.094], ["Ta", 5.838, 2.938, 22.093], ["Ta", 10.51, 13.766, 22.37], ["Ta", 5.842, 13.776, 22.377], ["Ta", 3.494, 9.745, 22.662], ["Ta", 8.18, 9.72, 22.626], ["Ta", 5.846, 5.698, 22.863], ["Ta", 1.149, 5.698, 22.862], ["Ta", 8.175, 1.643, 23.16], ["Ta", 3.499, 1.662, 23.16], ["Ta", 3.496, 12.492, 23.426], ["Ta", 8.178, 12.481, 23.416], ["Ta", 5.844, 8.432, 23.663], ["Ta", 10.5, 8.428, 23.667], ["Ta", 8.173, 4.402, 23.903], ["Ta", 3.495, 4.403, 23.906], ["Ta", 1.164, 0.362, 24.194], ["Ta", 5.837, 0.364, 24.19], ["Ta", 5.836, 11.189, 24.446], ["Ta", 10.51, 11.189, 24.446], ["Ta", 8.175, 7.146, 24.698], ["Ta", 3.499, 7.152, 24.705], ["Ta", 1.158, 3.122, 24.962], ["Ta", 5.839, 3.125, 24.965], ["Ta", 5.839, 13.95, 25.237], ["Ta", 10.509, 13.95, 25.236], ["Ta", 8.174, 9.91, 25.499], ["Ta", 3.499, 9.915, 25.51]], "upper_crystal": {"fills_the_heights_above_A": 25.618, "vectors_A": [[4.6737, 0.0, 0.0], [-2.3369, 14.8717, 0.0], [2.3369, -4.0392, 0.2597]], "atoms_A": [["Ta", 8.175, -1.109, 22.372]]}}, "notes_on_the_results": {"doubts": ["The bicrystal in which it was searched was distorted even in its grains' middles, so thicker grains may have another form.", "In the transmission's longer slab r²SCAN leaves a force of 0.17 eV/Å on a relaxed atom."]}, "run_times": ["r²SCAN relaxation between two leads, in our DFT code (264 atoms): 72 s on one H100.", "r²SCAN transmission in our DFT code (380 atoms): 1,170 s on one H100.", "PBEsol transmission in our DFT code (380 atoms): 1,043 s on one H100.", "LAK transmission in our DFT code (380 atoms): 3,804 s on one H100.", "transmission in our DFT code, with no result as it ran out of memory: 197 s on one H100.", "PBEsol+SOC transmission in our DFT code, in which at least one calculation stopped for want of memory: 3 s on 32 vCPUs (AMD EPYC 9755).", "PBEsol+SOC transmission in our DFT code (380 atoms): 7,512 s on one H100."]}